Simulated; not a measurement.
{"title": "A matched pair for the selective deposition of HfO₂: Hf(NEtMe)₄, with pyridine as the inhibitor, on Cu(111) and on SiO₂", "precursor": "Hf(NEtMe)₄ [tetrakis(ethylmethylamido)hafnium]", "inhibitor": "pyridine", "co-reactant": "H₂O [water]", "series": ["Selective deposition: each precursor, after pyridine, on two surfaces. The first is bare Cu(111), and the second is amorphous SiO₂ with 4.1 OH per nm²", "Selective deposition: Hf(NEtMe)₄ [tetrakis(ethylmethylamido)hafnium], after each inhibitor, on two surfaces. The first is bare Cu(111), and the second is amorphous SiO₂ with 4.1 OH per nm²"], "method": "Plane-wave PAW DFT, on periodic slabs. Learned potentials quenched any glass and proposed the poses and paths, and r²SCAN+rVV10 refined the lowest, so it gives the structures, bond lengths and charges. The other functionals' energies are single points on those structures, with hybrids only where the slab has a gap. A lower pose or path may exist, and only a few sorts of first reaction were searched. On a layer those were up to three sorts at what is left of the surface, and one attack on the inhibitor.", "known_errors": "Such calculations failed our test of whether they predict a measured selectivity. A kinetic rule, which we fixed beforehand, turned their energies into a call of growth on one surface, on the other, or with no selectivity. It was right for 22 of 50 published cases (44%), where always saying “no selectivity” is right for 25. Of the 25 selective cases it got 6 and had 3 backwards, and it called 9 of the other 25 selective. Where all the functionals agreed it was right for 19 of 38. On 24 further cases it got 11, as does that same guess. This tests the slabs, the energies and that rule together, and says nothing of any one energy's accuracy. The simpler comparisons of rates that are given here weren't tested themselves, and neither they nor the methods' agreement should be read as a forecast of whether or where a film grows. Each surface is one small, ideal patch, which is taken to stay as it is. A rate is that of the most reactive site that was found, however scarce, so a face with few such sites can seem as reactive as one with many. Steps, grain boundaries, dirt, later reactions, the precursor's decomposition in the gas and the growth of nuclei are left out, so a ratio of first steps' rates isn't a film's selectivity. This method's transition states missed our check against measurements: r²SCAN+rVV10 put 18 of 19, mostly of small molecules on silicon and metals, lower against the gas than experiments do, and was off by 0.38 eV on average (76% of their mean size, or 3.7 decades in a rate at 250 °C), and rev-vdW-DF2 by 0.30 eV (59%). A second check judged r²SCAN+rVV10's mean errors by pass marks that we fixed beforehand. Its measurements are mostly of small molecules, and its desorptions mostly of weakly bound ones, near 200 K. The 55 free-energy barriers to desorption from metals were 22% off, mostly too high, which passes, but is no better than guessing one value for all (rev-vdW-DF2 was 30% off, mostly too low, and misses). Without Au and Ag r²SCAN+rVV10's error is 32%, which would miss. The 31 on bare oxides and graphite were 18% off, which passes (rev-vdW-DF2 was 29% off, and misses). The 20 prefactors of desorption were 1.5 decades off, mostly too high, which only just passes, but is no better than guessing one value for all. The 16 free-energy barriers to a first reaction on metals were 26% off, mostly too low, which misses (rev-vdW-DF2 was 26% off, mostly too low, and misses). The 14 free-energy barriers to a layer's decomposition on metals were 51% off, mostly too high, which misses, and is no better than guessing one value for all (rev-vdW-DF2 was 50% off, and misses). The worst was four times too high, in a perfect layer that left its fragments no free site, and 3 more layers gave no value. The 10 chances that a precursor reacts at a collision were 4.2 decades off, too high in 8, which misses, and is no better than guessing one value for all (rev-vdW-DF2 was 4.0 decades off, too high in 8, and misses). About half of those references are our estimates from the dose that saturates a face, whereas the calculation is for its best site. The 12 chances that H₂ or CH₄ reacts at a collision with a metal were 1.6 decades off, too high in 12, which passes (rev-vdW-DF2 was 1.0 decades off, too high in 10, and passes). The 43 full layers' densities were 27% off, which misses. On metals the outcome was right for 42 of 43 molecules that react on heating, and 18 of 27 that leave whole, which misses. Another 5 of its slowest cases hadn't ended. No rate was checked for a precursor of Mo, Ru or Hf, on a native oxide, or for any precursor on a layer. The SiO₂ slab isn't in its lowest form. The values here count from the slab as it was prepared, unless they say otherwise.", "definitions": "Energies are electronic ones, in eV, with no zero-point term. A binding energy, a top and a reaction energy count from the surface and the molecule apart, and are negative where they lie lower. A reaction's top is its highest saddle, or what stands in for one, and its products may lie higher still. Its barrier is that top above the whole molecule's bound state, as it's given. No barrier was searched between that state and the gas or a path's start, so the desorption barrier is taken as the binding's size. A reaction's values are those of the site where its path was followed, and its product may lie lower at another. A table of the fastest reaction's rates takes each method's own fastest at each temperature. But on a layer each reaction's way in from the gas was followed too, and gives the top where it's the harder step. A layer's loss counts from the intact layer, with any co-reactant apart. It's that of one of the better-held molecules, so a weaker one may go sooner, and the last ones later. A method that has no value for it is given r²SCAN+rVV10's in the fates. Those and the uptakes are a freshly dosed layer's, before any co-reactant. A star marks what is bound to the surface, and ·H a molecule or ligand that has taken up a hydrogen.", "rates": {"about": "Rates are by transition-state theory, from each named method's energies on r²SCAN+rVV10's structures, with a value for each temperature. The spread is the range of the methods' logarithms. rev-vdW-DF2 and optB88-vdW are close kin, so their agreement shows little. Gases are ideal, with their translation, rigid rotation, symmetry number and spin. Calculated vibrations are r²SCAN+rVV10's harmonic ones, of the whole molecule and of the surface's light atoms that it engages. A small imaginary one counts as real, and any under 50 cm⁻¹ is raised to that. Estimated vibrations come from a rule of ours, which turns a gas's rigid motions into soft vibrations and is fitted to calculated ones, so their prefactors are only typical ones. On 919 calculated states, most of them outside that fit, it misses the free energy's thermal part by 12% on average (about 13-fold in a rate at 280 °C), and by far more with bulky ligands, so it's shifted to match a like calculated state where there is one. For a bulky precursor that is bonded or reacting on an insulator's layer, that shift instead comes from fits of ours to how tightly its structure is held, made on about 4,000 calculated states. With each face left out in turn, they miss those states' thermal part by 5% on average (about threefold in a rate at 250 °C). They're less sure in the most crowded states, and at a top that is no saddle. On a conductor's layer the same fits are used, and are less sure, since they were made on insulators. They're corrected there by half of their mean miss on the clean face, for that precursor or else for others. Every site is taken to cover 0.2 nm², to match the calculated one, to ignore its neighbours and to trap each molecule that strikes it while it's empty. Desorption follows from that by detailed balance. “At once” marks a constant over kT/h, about 10¹³ s⁻¹, where this theory fails and no spread is given. A reaction's rate is how fast an unreacted site is converted for good, if that were its only reaction. A product can fall back until its by-product leaves, or until a further step uses it up, which is assumed to take a second. Only the time that a site spends unreacted is counted, so a rate can exceed that step's. A reaction with no barrier, whose product lies below the bound molecule, is taken straight from the gas, with no wait as that molecule, so its rate is an upper limit. A layer's group that leaves as a molecule counts as lost only once it's in the gas. An H atom that splits off an arriving molecule on a metal is assumed not to return. The rate includes the wait for a molecule, so it can't exceed the collisions, and methods that all reach that limit may still differ on the barrier. Tunnelling, other conformers and a weakly bound molecule's free gliding are left out, so the spread isn't the whole error. These are single steps on an ideal face, and not rates of growth.", "celsius": [150, 250, 350], "pressures_Pa": {"precursor": 10, "inhibitor": 100, "co-reactant": 100}}, "surfaces": {"Cu(111)": {"is": "bare Cu(111)", "work_function_eV": {"r²SCAN+rVV10": 4.94}}, "SiO₂": {"is": "amorphous SiO₂ with 4.1 OH per nm²", "note": "This is one patch of 1.5 nm² of one glass, whose sites differ from each other and from other patches'. It has strained small rings, and hollows about 5 Å deep.", "slab's_band_edges_from_the_vacuum_eV": {"r²SCAN+rVV10": {"highest_filled": -8.15, "lowest_empty": -1.93}, "HSE06-D3(BJ)": {"highest_filled": -9.09, "lowest_empty": -1.75}}}}, "precursor_on_the_clean_surfaces": {"Cu(111)": {"cell": "1.48 nm², 108 atoms before the gas, 3×3 k-points and 510 eV", "whole_molecule": {"held_by": "3 bonds between its Hf and the face's Cu and 2 bonds between its N and the face's Cu", "shortest_distances_Å": {"its Hf to the face's Cu": 3.02, "its N to the face's Cu": 2.22}, "its_most_stretched_bond": "Hf–N, by 4%", "bader_charge_of_the_bound_molecule_e": 0.11, "binding_energy_eV": {"r²SCAN+rVV10": -1.93, "rev-vdW-DF2": -1.32, "optB88-vdW": -1.54, "spread": "0.61 eV (32%)"}, "vibrations": "calculated", "desorption": {"log10_prefactor_per_second_at_250_C": 21.7, "log10_rate_constant_per_second": {"r²SCAN+rVV10": [-0.3, 3.9, 6.7], "rev-vdW-DF2": [6.9, 9.7, 11.6], "optB88-vdW": [4.3, 7.7, 9.9], "spread": [7.2, 5.8, 4.9]}}}, "fastest_reaction_by_r²SCAN+rVV10_at_250_C": {"equation": "Hf(NEtMe)₄ → C₁₂H₃₁HfN₄* + H*, by C–H scission", "doubts": ["Some of these results are doubtful; see the notes after them."], "sort": "scission of one of its C–H bonds", "lengths_at_its_top_Å": {"C–H, parting": 1.64}, "bader_charge_of_the_gas's_atoms_at_its_end_e": 0.3, "barrier_eV": {"r²SCAN+rVV10": 0.6, "rev-vdW-DF2": 0.56, "optB88-vdW": 0.61, "spread": "0.05 eV (8%)"}, "top_eV": {"r²SCAN+rVV10": -1.33, "rev-vdW-DF2": -0.76, "optB88-vdW": -0.93, "spread": "0.57 eV (43%)"}, "reaction_energy_eV": {"r²SCAN+rVV10": -1.64, "rev-vdW-DF2": -1.05, "optB88-vdW": -1.23, "spread": "0.59 eV (36%)"}, "vibrations": "calculated and estimated", "log10_prefactor_per_second_at_250_C": 13.6, "notes_on_the_results": {"doubts": ["By r²SCAN+rVV10 at 250 °C its H could return within a second, so its rate holds only if that H is carried off."]}}, "log10_rate_of_the_fastest_reaction_per_site_per_second": {"r²SCAN+rVV10": [4.1, 4.1, 4.0], "rev-vdW-DF2": [4.1, 3.6, 2.6], "optB88-vdW": [4.1, 4.0, 3.7], "spread": [0.0, 0.5, 1.4]}, "other_reactions": [{"equation": "Hf(NEtMe)₄ → Hf(NEtMe)₃* + NEtMe*", "doubts": ["Some of these results are doubtful; see the notes after them."], "r²SCAN+rVV10": {"reaction_energy_eV": -2.09}, "notes_on_the_results": {"doubts": ["At 250 °C its product mostly falls back.", "Its reaction energy is that of a lower form of the product, to which no way was calculated."]}}]}, "SiO₂": {"cell": "1.45 nm², 101 atoms before the gas, 1×1 k-points and 540 eV", "whole_molecule": {"held_by": "1 bond between its N and the face's Si, 1 bond between its Hf and the face's O and 1 hydrogen bond between its N and the face's H", "shortest_distances_Å": {"its N to the face's Si": 1.88, "its Hf to the face's O": 2.26, "its N to the face's H": 1.71}, "its_most_stretched_bond": "Hf–N, by 10%", "bader_charge_of_the_bound_molecule_e": 0.15, "binding_energy_eV": {"r²SCAN+rVV10": -1.71, "rev-vdW-DF2": -1.52, "optB88-vdW": -1.96, "HSE06-D3(BJ)": -1.72, "ωB97M-V": -1.78, "spread": "0.44 eV (26%)"}, "vibrations": "calculated", "desorption": {"log10_prefactor_per_second_at_250_C": 22.7, "log10_rate_constant_per_second": {"r²SCAN+rVV10": [4.2, 7.7, 10.1], "rev-vdW-DF2": [6.4, 9.5, 11.6], "optB88-vdW": [1.2, 5.3, 8.1], "HSE06-D3(BJ)": [4.0, 7.6, 10.0], "ωB97M-V": [3.2, 7.0, 9.5], "spread": [5.2, 4.2, 3.5]}}}, "fastest_reaction_by_r²SCAN+rVV10_at_250_C": {"equation": "O–H* + Hf(NEtMe)₄ → O–Hf(NEtMe)₃* + HNEtMe, with further changes of bonds", "doubts": ["Some of these results are doubtful; see the notes after them."], "sort": "exchange of its NEtMe with the face's O–H", "reaction_energy_with_the_by_product_in_the_gas_eV": {"r²SCAN+rVV10": -2.05, "rev-vdW-DF2": -2.0, "optB88-vdW": -2.23, "HSE06-D3(BJ)": -2.17, "ωB97M-V": -2.01, "spread": "0.23 eV (11%)"}, "desorption_barrier_of_the_by_product_eV": {"r²SCAN+rVV10": 1.4, "rev-vdW-DF2": 1.27, "optB88-vdW": 1.49, "HSE06-D3(BJ)": 1.35, "ωB97M-V": 1.51, "spread": "0.24 eV (17%)"}, "vibrations": "calculated", "notes_on_the_results": {"doubts": ["No barrier was found on the path to its product, so its rate is an upper limit.", "Bonds other than its own changed too, and the energies include that."]}}, "log10_rate_of_the_fastest_reaction_per_site_per_second": {"r²SCAN+rVV10": [4.1, 4.1, 4.0], "rev-vdW-DF2": [4.1, 4.1, 4.0], "optB88-vdW": [4.1, 4.1, 4.0], "HSE06-D3(BJ)": [4.1, 4.1, 4.0], "ωB97M-V": [4.1, 4.1, 4.0], "spread": [0.0, 0.0, 0.0]}}}, "inhibitor_on_the_clean_surfaces": {"Cu(111)": {"cell": "0.88 nm², 64 atoms before the gas, 4×4 k-points and 510 eV", "whole_molecule": {"held_by": "1 bond between its N and the face's Cu", "shortest_distances_Å": {"its N to the face's Cu": 2.07}, "bader_charge_of_the_bound_molecule_e": 0.04, "binding_energy_eV": {"r²SCAN+rVV10": -0.98, "rev-vdW-DF2": -0.78, "optB88-vdW": -0.84, "spread": "0.20 eV (20%)"}, "vibrations": "calculated", "desorption": {"log10_prefactor_per_second_at_250_C": 16.4, "log10_rate_constant_per_second": {"r²SCAN+rVV10": [6.1, 8.1, 9.4], "rev-vdW-DF2": [8.5, 10.0, 11.0], "optB88-vdW": [7.7, 9.4, 10.5], "spread": [2.4, 1.9, 1.6]}}}, "fastest_reaction_by_r²SCAN+rVV10_at_250_C": {"equation": "pyridine → C₅H₄N* + H*, by C–H scission", "doubts": ["Some of these results are doubtful; see the notes after them."], "sort": "scission of one of its C–H bonds", "lengths_at_its_top_Å": {"C–H, parting": 1.57}, "bader_charge_of_the_gas's_atoms_at_its_end_e": -0.69, "barrier_eV": {"r²SCAN+rVV10": 1.07, "rev-vdW-DF2": 1.16, "optB88-vdW": 1.27, "spread": "0.20 eV (19%)"}, "top_eV": {"r²SCAN+rVV10": 0.09, "rev-vdW-DF2": 0.39, "optB88-vdW": 0.43, "spread": "0.34 eV"}, "reaction_energy_eV": {"r²SCAN+rVV10": -0.76, "rev-vdW-DF2": -0.35, "optB88-vdW": -0.32, "spread": "0.44 eV (58%)"}, "vibrations": "calculated", "log10_prefactor_per_second_at_250_C": 12.6, "notes_on_the_results": {"doubts": ["By r²SCAN+rVV10 at 250 °C its H could return within a second, so its rate holds only if that H is carried off."]}}, "log10_rate_of_the_fastest_reaction_per_site_per_second": {"r²SCAN+rVV10": [1.1, 1.2, 1.3], "rev-vdW-DF2": [-2.3, -1.6, -1.1], "optB88-vdW": [-2.8, -2.0, -1.4], "spread": [3.9, 3.2, 2.7]}}, "SiO₂": {"cell": "1.45 nm², 101 atoms before the gas, 1×1 k-points and 540 eV", "whole_molecule": {"held_by": "1 hydrogen bond between its N and the face's H", "shortest_distances_Å": {"its N to the face's H": 1.55}, "bader_charge_of_the_bound_molecule_e": 0.1, "binding_energy_eV": {"r²SCAN+rVV10": -1.17, "rev-vdW-DF2": -1.15, "optB88-vdW": -1.32, "HSE06-D3(BJ)": -1.28, "ωB97M-V": -1.12, "spread": "0.20 eV (17%)"}, "vibrations": "calculated", "desorption": {"log10_prefactor_per_second_at_250_C": 16.7, "log10_rate_constant_per_second": {"r²SCAN+rVV10": [3.8, 6.3, 7.9], "rev-vdW-DF2": [4.1, 6.5, 8.1], "optB88-vdW": [2.1, 4.9, 6.8], "HSE06-D3(BJ)": [2.5, 5.3, 7.1], "ωB97M-V": [4.4, 6.7, 8.3], "spread": [2.3, 1.8, 1.5]}}}, "reactions": "None was found, of the sorts that are searched."}}, "inhibitor_layers": {"Cu(111)": {"form": "a layer of C₅H₄N from pyridine, held by N–Cu and C–Cu bonds (pyridine → C₅H₄N* + ½ H₂)", "molecules_in_the_cell": 7, "molecules_per_nm2": 4.7, "height_Å": 5.3, "bonds_to_the_face": {"C–Cu": {"for_each_molecule": 1.7, "mean_Å": 2.06}, "N–Cu": {"for_each_molecule": 1.0, "mean_Å": 2.0}}, "share_of_the_face_hidden_from_above": 0.95, "widest_opening_from_above_Å": 1.0, "widest_opening_with_one_missing_Å": 2.7, "energy_of_adding_the_first_eV": {"r²SCAN+rVV10": -0.44, "rev-vdW-DF2": -0.2, "optB88-vdW": -0.22, "spread": "0.24 eV (55%)"}, "loss_by_H₂O": {"equation": "C₅H₄N* + H₂O → pyridine + OH*", "doubts": ["Some of these results are doubtful; see the notes after them."], "top_eV": {"r²SCAN+rVV10": 0.66, "rev-vdW-DF2": 0.75, "optB88-vdW": 0.67, "spread": "0.09 eV (14%)"}, "reaction_energy_with_the_by_product_in_the_gas_eV": {"r²SCAN+rVV10": 0.17, "rev-vdW-DF2": 0.15, "optB88-vdW": 0.19, "spread": "0.04 eV (24%)"}, "vibrations": "calculated", "log10_rate_per_molecule_per_second": {"r²SCAN+rVV10": [-5.6, -4.2, -3.2], "rev-vdW-DF2": [-6.6, -5.0, -3.9], "optB88-vdW": [-5.8, -4.3, -3.3], "spread": [1.0, 0.8, 0.7]}, "notes_on_the_results": {"doubts": ["A stretch of its way has no located saddle, and a higher one may lie there."]}}, "notes_on_the_results": {"doubts": ["At 200 °C, with the inhibitor at 100 Pa and what it gives off at 0.1 Pa, this layer's free energy is about 0.8 eV a cell above that of a layer of 2 molecules, by r²SCAN+rVV10 and a lone molecule's thermal terms. So it would fill only with more of the inhibitor, or less of that gas."]}}, "SiO₂": {"form": "a layer of whole pyridine molecules (pyridine → pyridine*)", "doubts": ["Some of these results are doubtful; see the notes after them."], "molecules_in_the_cell": 3, "molecules_per_nm2": 2.1, "height_Å": 2.8, "hydrogen_bonds": {"the face's O–H to its N": {"for_each_molecule": 1.0, "mean_Å": 1.63}}, "share_of_the_face_hidden_from_above": 0.55, "widest_opening_from_above_Å": 5.6, "widest_opening_with_one_missing_Å": 5.7, "face's_protons_left_in_the_cell": {"O–H": 6}, "energy_of_adding_the_first_eV": {"r²SCAN+rVV10": -1.17, "rev-vdW-DF2": -1.15, "optB88-vdW": -1.32, "HSE06-D3(BJ)": -1.28, "ωB97M-V": -1.12, "spread": "0.20 eV (17%)"}, "notes_on_the_results": {"doubts": ["By r²SCAN+rVV10 this form wouldn't be taken up in 100 s at 100 Pa and then stay for a second, between 100 and 300 °C, so the layer may not form.", "The layer that we call full hides 55% of the face, not counting the face's own groups, and has an opening 5.6 Å wide. One more molecule can be added, and only our criterion on its energy stops the layer there."]}}}, "precursor_on_a_full_layer": {"Cu(111)": {"note": "These take the layer as given, though r²SCAN+rVV10 doesn't show it to stay at 350 °C.", "cell": "1.48 nm², with 178 atoms in the slab and its layer, 2×2 k-points and a cutoff of 510 eV", "whole_molecule": {"held_by": "no bond or hydrogen bond, going by distances", "shortest_distances_Å": {"its H to an inhibitor's H": 2.25}, "height_of_its_Hf_above_the_undisturbed_layer's_highest_heavy_atom_Å": 4.5, "bader_charge_of_the_bound_molecule_e": 0.0, "binding_energy_eV": {"r²SCAN+rVV10": -0.74, "rev-vdW-DF2": -0.64, "optB88-vdW": -0.95, "spread": "0.31 eV (42%)"}, "vibrations": "estimated", "desorption": {"log10_rate_constant_per_second": {"r²SCAN+rVV10": ["at once", "at once", "at once"], "rev-vdW-DF2": ["at once", "at once", "at once"], "optB88-vdW": [10.5, 12.4, "at once"]}}}, "fastest_reaction_by_r²SCAN+rVV10_at_250_C": {"equation": "Hf(NEtMe)₄ → C₁₂H₃₁HfN₄* + H*, by C–H scission", "doubts": ["Its way in between the inhibitors wasn't followed all the way from the gas, and may have a higher point.", "Some of these results are doubtful; see the notes after them."], "sort": "scission of one of its C–H bonds", "lengths_at_its_top_Å": {"C–H, parting": 1.87}, "barrier_eV": {"r²SCAN+rVV10": 2.67, "rev-vdW-DF2": 2.88, "optB88-vdW": 2.88, "spread": "0.21 eV (8%)"}, "reaction_energy_eV": {"r²SCAN+rVV10": 1.56, "rev-vdW-DF2": 1.85, "optB88-vdW": 1.48, "spread": "0.37 eV (24%)"}, "vibrations": "estimated", "log10_prefactor_per_second_at_250_C": 12.1, "notes_on_the_results": {"doubts": ["By r²SCAN+rVV10 at 250 °C its H could return within a second, so its rate holds only if that H is carried off.", "The search moved inhibitors by up to 1.7 Å across the face, and the energies include that. No barrier to those moves was calculated, so the layer may block more than this shows."]}}, "log10_rate_of_the_fastest_reaction_per_site_per_second": {"r²SCAN+rVV10": [-27.1, -22.8, -19.9], "rev-vdW-DF2": [-30.8, -25.8, -22.3], "optB88-vdW": [-27.1, -22.8, -19.9], "spread": [3.7, 3.0, 2.4]}}, "SiO₂": "It wasn't calculated, since this layer isn't shown to stay at any of these temperatures, by any of the methods."}, "precursor_on_a_layer_with_one_molecule_missing": {"Cu(111)": {"note": "These take the layer as given, though r²SCAN+rVV10 doesn't show it to stay at 350 °C.", "cell": "1.48 nm², with 168 atoms in the slab and its layer, 2×2 k-points and a cutoff of 510 eV", "whole_molecule": {"held_by": "no bond or hydrogen bond, going by distances", "shortest_distances_Å": {"its H to the face's Cu": 2.74}, "height_of_its_Hf_above_the_undisturbed_layer's_highest_heavy_atom_Å": 2.5, "bader_charge_of_the_bound_molecule_e": -0.04, "binding_energy_eV": {"r²SCAN+rVV10": -1.14, "rev-vdW-DF2": -0.89, "optB88-vdW": -1.31, "spread": "0.42 eV (37%)"}, "vibrations": "estimated", "desorption": {"log10_prefactor_per_second_at_250_C": 20.4, "log10_rate_constant_per_second": {"r²SCAN+rVV10": [8.2, 10.6, 12.1], "rev-vdW-DF2": [11.1, 12.9, "at once"], "optB88-vdW": [6.2, 8.9, 10.7], "spread": [4.9, 4.0, null]}}}, "fastest_reaction_by_r²SCAN+rVV10_at_250_C": {"equation": "Hf(NEtMe)₄ → C₁₂H₃₁HfN₄* + H*, by C–H scission", "doubts": ["Some of these results are doubtful; see the notes after them."], "sort": "scission of one of its C–H bonds", "lengths_at_its_top_Å": {"C–H, parting": 1.75}, "barrier_eV": {"r²SCAN+rVV10": 1.85, "rev-vdW-DF2": 1.95, "optB88-vdW": 2.01, "spread": "0.16 eV (9%)"}, "top_eV": {"r²SCAN+rVV10": 0.71, "rev-vdW-DF2": 1.05, "optB88-vdW": 0.7, "spread": "0.35 eV (49%)"}, "reaction_energy_eV": {"r²SCAN+rVV10": 0.08, "rev-vdW-DF2": 0.57, "optB88-vdW": 0.2, "spread": "0.49 eV"}, "vibrations": "estimated", "log10_prefactor_per_second_at_250_C": 12.1, "notes_on_the_results": {"doubts": ["By r²SCAN+rVV10 at 250 °C its H could return within a second, so its rate holds only if that H is carried off."]}}, "log10_rate_of_the_fastest_reaction_per_site_per_second": {"r²SCAN+rVV10": [-12.6, -11.1, -10.0], "rev-vdW-DF2": [-16.6, -14.3, -12.8], "optB88-vdW": [-12.4, -10.9, -9.9], "spread": [4.2, 3.4, 2.9]}}, "SiO₂": "It wasn't calculated, since this layer isn't shown to stay at any of these temperatures, by any of the methods."}, "comparison": {"about": "These are calculated steps on ideal slabs, and no forecast of whether or where a film grows, even where the methods agree. A rule that we built on such steps called 22 of 50 published cases of selective deposition rightly (44%), where always saying “no selectivity” gets 25. What follows comes from the same states as the rates above. The precursor's uptake is how often an empty site gains it for at least a second. Where the bound molecule stays that long, every collision is assumed to count, less any that a calculated saddle before that state turns back. Otherwise it's the collisions times the chance of its likeliest reaction that leaves its central atom there. It has a range where a product can fall back or carry that atom off, or where the whole molecule, if it ignored its neighbours, would fill most sites but leaves within a second, as the further step that uses that state up takes a second or no time. Where r²SCAN+rVV10 has a by-product leave within that second, its calculated exit is the further step, and gives no range. By our own criterion the inhibitor stays where a lone molecule takes the layer's form within 100 s at 100 Pa, and then can't return to the gas within a second. A form that loses an H to a metal, or an acidic one to a bare metallic nitride's N or a metal's adsorbed O (whose hop to the metal is assumed), stays instead unless it's over 0.2 eV uphill in free energy, with that H adsorbed or gone as H₂ at 0.1 Pa, and always where we lack the H's energy. The layer is then taken to be complete, unless heat removes one of its molecules, or takes one over the top of a scission on a metal (other than a β hydrogen's), within a second, which may only thin it, and the precursor then has no rate. Nor has it where a form that wouldn't last crosses such a top, or loses one of two fragments other than H, sooner than it returns to the gas. Otherwise, where no form stays the surface is taken to be clean, though a few molecules may still break there, and where only another form does, whose layer wasn't calculated, the precursor has no rate. A layer is full by our own cut-off on what a further molecule gains, and a missing molecule's site is as it was before the inhibitor came. Further bonds, cross-links and reactions of a molecule's leftover ligands are left out, and only a few sorts of loss were searched. A form that has given off a by-product is assumed not to return, though on a hydroxylated oxide it might, by taking a neighbouring OH's proton.", "the_inhibitor's_fate": {"Cu(111)": {"note": "These leave out its decomposition, which has no calculated rate.", "r²SCAN+rVV10": ["stays but may not fill its layer", "stays only if its by-product can't return", "doesn't stay"], "rev-vdW-DF2": ["doesn't stay", "doesn't stay", "doesn't stay"], "optB88-vdW": ["doesn't stay", "doesn't stay", "doesn't stay"]}, "SiO₂": {"r²SCAN+rVV10": ["doesn't stay", "doesn't stay", "doesn't stay"], "rev-vdW-DF2": ["doesn't stay", "doesn't stay", "doesn't stay"], "optB88-vdW": ["doesn't stay", "doesn't stay", "doesn't stay"], "HSE06-D3(BJ)": ["doesn't stay", "doesn't stay", "doesn't stay"], "ωB97M-V": ["doesn't stay", "doesn't stay", "doesn't stay"]}}, "log10_of_the_precursor's_uptake_on_Cu(111)_over_that_on_SiO₂": {"without the inhibitor": {"r²SCAN+rVV10": [0.0, 0.0, 0.0], "rev-vdW-DF2": [0.0, -0.4, -1.5], "optB88-vdW": [0.0, 0.0, -0.3], "spread": [0.0, 0.4, 1.5]}}, "at_250_C": {"the inhibitor": "By r²SCAN+rVV10, on Cu(111) the inhibitor stays only if its by-product can't return, and on SiO₂ it doesn't stay. On Cu(111) the layer's form lasts only if the H that it loses is carried off. On Cu(111) the full layer's free energy is about 1.2 eV a cell above that of the clean face, with its by-product at 0.1 Pa, so it may not fill. On Cu(111) no rate is given for the layer's loss by heat. By rev-vdW-DF2 and optB88-vdW, on Cu(111) it doesn't stay.", "without the inhibitor": "By r²SCAN+rVV10, on Cu(111) the precursor is taken up by reacting (Hf(NEtMe)₄ → C₁₂H₃₁HfN₄* + H*, by C–H scission), at about 10^4 s⁻¹. On Cu(111) that holds only if the H that it loses doesn't return. On SiO₂ the precursor is taken up by reacting (O–H* + Hf(NEtMe)₄ → O–Hf(NEtMe)₃* + HNEtMe, with further changes of bonds), at about 10^4 s⁻¹. On SiO₂ DFT didn't search for a barrier on the way to that path's start, so the rate may be too high. Its calculated uptake is within tenfold on the two by all 3 methods. It's over 1 s⁻¹ on both by all 3 methods."}}, "run_times": {"about": "Measured hours of all the calculations that this pair draws on, most of which other records share. A card is a GPU.", "programs": ["dft", "dft", "PET-MAD-S 1.6.0", "dft-python", "simple-dftd3 1.7"], "r²SCAN+rVV10": {"core_hours": 1788.28}, "rev-vdW-DF2": {"core_hours": 202.75}, "optB88-vdW": {"core_hours": 191.89}, "HSE06-D3(BJ)": {"core_hours": 1.13, "card_hours": 0.06}, "ωB97M-V": {"core_hours": 5.3, "card_hours": 0.11}, "searches, and other runs": {"core_hours": 730.41, "card_hours": 0.18}}}